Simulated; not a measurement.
{"formula": "Li2SnN2", "space_group": "P-3m1", "property": "spin–orbit splittings at the band edges", "method": {"name": "r²SCAN with spin–orbit coupling", "program": "dft", "known_error": "In our tests on 11 semiconductors with no atom heavier than tellurium, r²SCAN's split-off energies were typically 5% under the measured ones (in Carrier and Wei, arXiv:cond-mat/0403409), while its gaps are usually too narrow, and its spin splittings have had only one test against measurement (Sakano et al., arXiv:1205.3005)."}, "notes": ["The bands, and so the gap, were made self-consistent with spin–orbit coupling, with no atom moved.", "The crystal has an inversion, which with time reversal keeps every level twofold, so no band's spins are split.", "Coordinates of k are in the reciprocal axes of the conventional cell.", "The remaining notes are on the crystal's structure and ground state.", "The gap in r²SCAN is typically 20 to 30% too narrow, by our tests."], "structure": {"cell": {"a": 3.257, "c": 5.437}, "sites": [["Li", "2d", "1/3", "2/3", 0.3793], ["Sn", "1a", 0, 0, 0], ["N", "2d", "1/3", "2/3", 0.7742]], "relaxed_in": "r²SCAN", "starting_structure": "a calculated one from the Materials Project"}, "values": {"r²SCAN_gap_without_the_coupling_eV": 2.54, "r²SCAN_gap_with_the_coupling_eV": 2.55, "valence_top_at": "near k = (0, 0.14, 0.17)", "conduction_bottom_at": "Γ", "valence_spin_splitting_meV": 0, "valence_spin_splitting_coefficient_α_eV_Å": 0, "conduction_spin_splitting_meV": 0, "conduction_spin_splitting_coefficient_α_eV_Å": 0}, "ground_state": {"method": "r²SCAN", "program": "dft", "energy_above_hull_meV_per_atom": 0, "magnetic_order": "none"}, "notes_on_the_results": {"notes": ["Without the coupling, neither edge is a threefold level that lies clear of the other bands, so no split-off energy is given."]}, "run_times": {"this_property": ["r²SCAN+SOC single point with band energies (5 atoms, 240 k-points, with a search for the band edges over many further k-points): 7 s on 4 vCPUs (Intel Xeon)."]}}